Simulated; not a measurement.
{"material": "amorphous SiO₂/largely crystalline HfO₂ with an oxide layer of 50% Be and 50% Tm", "family": "dipole layers between amorphous silica and largely crystalline hafnia", "design": {"dopant": "Be", "codopant": "Tm", "share": 50}, "added_cations_1e14_per_cm2": {"Be": 3.63, "Tm": 3.63}, "method": "Learned potentials made this structure. NEP89 quenched the two films, and PET-MAD relaxed them, and then, with every mass set to 25 u, melted the middle of the stack at 5000 K, held it at 3200 K for 4.5 ps, cooled it to 1400 K in 9 ps and then to 100 K, and relaxed it. r²SCAN in our DFT code at 500 eV (PAW, Γ point, dipole correction) then relaxed it for up to 12 steps, towards 0.12 eV/Å. Atoms tagged 0 stayed where the potentials put them, and those tagged 2 moved as one body. The undoped stacks' and crystalline oxides' values were calculated beforehand in our DFT code, with the same PAW files. A threshold shift is the vacuum step of a blank, which is the same stack with a layer of HfO₂, less this stack's. The learned potential is poor for open 4f shells, so it melted Lu in place of Tm, and only the DFT relaxation tells the two apart. There Tm is trivalent, with its 4f electrons held in the core, so their levels are left out of the gap.", "check_against_measurements": "This method missed its check: for six elements, differences between mean shifts were 0.32 V off, where 0.25 was allowed and predicting no change gives 0.44. That supports a large change's direction, and not its size. The other quantities are unchecked. No measured shift was compared for Be. No measured shift was compared for Tm.", "limits": "There is no silicon channel, gate metal or fixed charge, and the layer was put at the interface by hand. The potentials have no explicit long-range electrostatics. PET-MAD's energies favour large dipoles more than r²SCAN's do, so it probably exaggerates differences between layers. The slab's free faces can set its gap. The melt's height is fixed by an assumed volume for each oxide, which the added thickness mostly repeats.", "note": "This is one small glass. Its step scatters from glass to glass by 0.6 to 1.2 V, depending on the layer, so only the mean of many is a prediction. A state's shares are as our DFT code divides it among the atoms, and another division would give other shares.", "caution": "Some of these results are doubtful; see the notes after them.", "zero_of_the_shifts": "The blank only adds HfO₂ to HfO₂, which should shift nothing, yet its vacuum step lies 0.26 ± 0.05 V from that of the stack with no layer, for an unknown cause. So the zero of these shifts is unsure by about that much, and those from the blank were mostly more negative than the measured ones. This layer's mean shift is negative from the blank and positive from the stack with no layer, so the calculation doesn't show which way it moves a threshold.", "threshold_shift_of_all_cells_V": {"mean": -0.06, "standard_error": 0.083, "cells": 127, "mean_from_the_stack_with_no_layer": 0.203}, "r2SCAN": {"vacuum_step_hafnia_less_silica_eV": -1.541, "slab_gap_eV": 4.182, "highest_filled_state_shares": {"O": 0.93, "Si": 0.01, "Hf": 0.04, "Be": 0.02, "Tm": 0.0}, "lowest_empty_state_shares": {"O": 0.4, "Si": 0.0, "Hf": 0.59, "Be": 0.0, "Tm": 0.0}, "threshold_shift_V": -0.462, "largest_force_left_eV_per_angstrom": 0.072, "dopants": {"Be": {"effective_coordination_number": 3.68, "oxygen_bond_angstrom": 1.613, "share_of_its_oxygens_on_Si": 0.38, "share_of_its_oxygens_on_Hf": 0.54}, "Tm": {"effective_coordination_number": 5.27, "oxygen_bond_angstrom": 2.215, "share_of_its_oxygens_on_Si": 0.68, "share_of_its_oxygens_on_Hf": 0.32}}, "Si_O_Si_bridges": 42, "oxygens_on_one_Si": 12, "O_O_bonds": 0}, "structure_from_the_learned_potentials": {"cell_angstrom": [10.5, 10.5, 29.0], "elements": "O O Si O Si Si Si O O O O Si O O O O O O O Si O Si O Si O Si Si O O Si O Si O O O O O Si O O Si O Si Si O O Si O O O O Si Si O O O Si O Si O O O O O O O O Si O Si Si O Hf O O Hf O Hf O O Hf O Hf O O O O O Hf Hf O O Hf O O O O Hf O O Hf O O O O O O O Hf Hf O O O O Hf O Hf O Hf Hf O O Hf Hf Hf O O Hf O O Hf O Hf O O O O Hf O Hf O O O O O O O O Be O O Tm O O O O Be Be Tm Tm Tm Be", "tags": "011100011011011010010101011011011011110001000101111110110001100010011101221111111222212112211211212112111122122121222221122211212222211122112121111111111111111111", "positions_angstrom": [[1.367, 3.552, 9.25], [1.305, 5.497, 11.174], [6.908, 4.853, 9.737], [5.292, 4.628, 12.747], [2.68, 0.043, 7.455], [1.785, 3.06, 7.754], [7.221, 2.867, 6.139], [4.488, 9.623, 13.323], [8.899, 9.026, 11.122], [1.906, 1.447, 7.687], [6.332, 9.348, 11.541], [5.013, 8.659, 12.146], [5.672, 4.278, 8.842], [1.217, 6.674, 19.937], [5.502, 7.281, 12.873], [3.459, 10.0, 8.801], [4.377, 0.777, 15.415], [0.466, 3.497, 6.828], [2.461, 7.602, 8.78], [8.65, 2.458, 14.24], [6.526, 1.433, 5.737], [1.892, 6.216, 14.749], [8.234, 2.994, 7.491], [7.601, 9.913, 10.755], [9.153, 5.465, 6.761], [6.205, 5.907, 12.382], [7.096, 2.365, 11.499], [6.089, 9.77, 6.971], [7.784, 0.989, 11.039], [4.906, 9.85, 14.882], [8.081, 5.749, 9.079], [0.019, 9.175, 11.103], [1.113, 3.047, 11.941], [5.876, 3.805, 6.352], [10.009, 1.63, 13.916], [0.752, 7.91, 11.792], [6.282, 5.935, 10.778], [1.744, 3.936, 10.804], [10.291, 7.312, 8.074], [7.688, 7.738, 7.549], [4.943, 3.433, 7.662], [10.21, 9.496, 14.462], [8.811, 6.591, 7.882], [9.366, 3.856, 6.608], [3.839, 0.305, 6.307], [3.906, 8.426, 10.962], [5.399, 0.698, 6.704], [3.397, 3.864, 10.922], [0.426, 6.288, 13.867], [7.646, 5.755, 13.105], [1.831, 0.731, 14.02], [1.265, 6.534, 12.41], [7.995, 5.165, 14.604], [5.242, 8.067, 8.761], [7.553, 3.611, 10.574], [7.844, 1.78, 15.467], [3.756, 8.474, 9.333], [8.5, 3.417, 5.219], [6.584, 8.789, 8.139], [3.712, 2.916, 13.474], [2.685, 6.465, 13.301], [1.533, 9.385, 7.158], [3.312, 3.668, 7.452], [7.314, 9.8, 9.188], [6.513, 9.786, 15.185], [0.505, 9.265, 9.551], [5.182, 1.82, 7.894], [0.368, 0.18, 13.633], [7.558, 2.56, 13.046], [4.396, 3.419, 12.101], [1.046, 8.33, 8.337], [0.354, 10.456, 12.014], [8.28, 9.553, 22.247], [4.782, 0.489, 23.774], [6.649, 3.895, 18.196], [1.369, 10.326, 18.223], [1.305, 9.256, 20.077], [4.853, 5.124, 18.276], [8.266, 6.755, 19.749], [4.807, 9.234, 20.149], [9.944, 2.597, 19.677], [10.028, 5.421, 21.965], [1.276, 4.302, 22.251], [3.03, 0.165, 21.962], [3.029, 5.412, 21.956], [1.08, 1.449, 19.582], [10.03, 0.17, 21.954], [4.361, 4.155, 16.554], [1.182, 5.185, 18.519], [6.53, 6.888, 23.347], [1.278, 0.487, 23.775], [4.885, 6.701, 19.813], [4.764, 10.437, 18.547], [1.276, 2.929, 23.725], [6.696, 4.453, 15.195], [8.291, 4.066, 20.133], [4.775, 2.931, 23.729], [8.29, 5.193, 18.43], [3.028, 2.887, 21.769], [8.385, 9.31, 19.993], [6.51, 2.537, 19.667], [8.277, 5.741, 23.781], [10.026, 6.338, 17.962], [2.475, 3.657, 18.072], [9.926, 3.856, 18.128], [1.184, 3.979, 20.164], [10.029, 8.144, 21.768], [6.529, 8.142, 21.764], [6.524, 7.858, 19.604], [10.03, 6.891, 23.353], [4.779, 5.739, 23.77], [6.205, 9.018, 17.967], [10.03, 2.894, 21.767], [8.243, 1.497, 20.08], [3.03, 6.886, 23.344], [3.029, 8.138, 21.76], [10.031, 1.637, 23.349], [6.531, 0.17, 21.957], [6.53, 1.635, 23.352], [2.929, 2.495, 19.643], [0.183, 8.742, 17.861], [8.281, 0.487, 23.775], [1.279, 9.552, 22.246], [3.03, 1.636, 23.353], [10.086, 7.868, 19.555], [6.515, 6.392, 17.867], [8.279, 8.183, 23.72], [3.049, 7.669, 19.684], [4.779, 8.18, 23.718], [8.281, 2.929, 23.722], [4.779, 4.298, 22.25], [6.53, 5.417, 21.959], [8.28, 4.304, 22.252], [1.876, 7.424, 15.818], [6.446, 1.093, 18.011], [3.011, 6.142, 18.235], [1.282, 8.181, 23.719], [4.781, 9.552, 22.246], [4.667, 3.954, 19.943], [7.772, 0.232, 16.728], [1.282, 5.74, 23.776], [3.107, 1.009, 18.257], [6.524, 2.89, 21.771], [8.381, 8.852, 16.645], [8.386, 6.445, 15.54], [3.138, 8.927, 18.125], [4.814, 1.443, 19.964], [2.018, 10.083, 16.304], [2.805, 3.655, 16.5], [4.358, 8.582, 15.767], [1.97, 4.763, 15.436], [6.63, 7.782, 16.159], [2.42, 2.328, 15.852], [9.382, 0.638, 18.054], [5.469, 2.319, 11.529], [9.176, 3.987, 14.525], [2.623, 0.829, 15.479], [8.648, 0.191, 19.373], [1.548, 2.91, 13.998], [10.121, 7.939, 15.871], [5.205, 2.953, 15.106], [2.842, 8.68, 16.381]]}, "structure_after_r2SCAN": {"cell_angstrom": [10.5, 10.5, 29.0], "elements": "O O Si O Si Si Si O O O O Si O O O O O O O Si O Si O Si O Si Si O O Si O Si O O O O O Si O O Si O Si Si O O Si O O O O Si Si O O O Si O Si O O O O O O O O Si O Si Si O Hf O O Hf O Hf O O Hf O Hf O O O O O Hf Hf O O Hf O O O O Hf O O Hf O O O O O O O Hf Hf O O O O Hf O Hf O Hf Hf O O Hf Hf Hf O O Hf O O Hf O Hf O O O O Hf O Hf O O O O O O O O Be O O Tm O O O O Be Be Tm Tm Tm Be", "tags": "011100011011011010010101011011011011110001000101111110110001100010011101221111111222212112211211212112111122122121222221122211212222211122112121111111111111111111", "positions_angstrom": [[1.367, 3.552, 9.25], [1.133, 5.456, 11.142], [6.899, 4.866, 9.748], [5.082, 4.677, 12.678], [2.68, 0.043, 7.455], [1.785, 3.06, 7.754], [7.221, 2.867, 6.139], [4.312, 9.602, 13.268], [8.842, 9.01, 11.112], [1.906, 1.447, 7.687], [6.277, 9.375, 11.561], [4.957, 8.662, 12.132], [5.672, 4.278, 8.842], [0.794, 6.456, 19.893], [5.44, 7.292, 12.886], [3.459, 10.0, 8.801], [4.102, 0.57, 15.505], [0.466, 3.497, 6.828], [2.461, 7.602, 8.78], [8.485, 2.312, 14.255], [6.526, 1.433, 5.737], [1.58, 6.109, 14.733], [8.234, 2.994, 7.491], [7.553, 9.917, 10.758], [9.153, 5.465, 6.761], [6.08, 5.888, 12.368], [7.017, 2.356, 11.483], [6.089, 9.77, 6.971], [7.723, 0.998, 10.998], [4.622, 9.696, 14.857], [8.081, 5.749, 9.079], [-0.038, 9.15, 11.081], [0.999, 3.01, 11.9], [5.876, 3.805, 6.352], [9.871, 1.553, 13.871], [0.674, 7.876, 11.77], [6.271, 5.963, 10.775], [1.656, 3.924, 10.796], [10.291, 7.312, 8.074], [7.688, 7.738, 7.549], [4.943, 3.433, 7.662], [9.969, 9.399, 14.412], [8.811, 6.591, 7.882], [9.366, 3.856, 6.608], [3.839, 0.305, 6.307], [3.873, 8.396, 10.95], [5.399, 0.698, 6.704], [3.291, 3.874, 10.909], [0.153, 6.237, 13.8], [7.455, 5.614, 13.168], [1.653, 0.643, 14.056], [1.074, 6.467, 12.388], [7.7, 4.938, 14.646], [5.242, 8.067, 8.761], [7.519, 3.629, 10.613], [7.786, 1.528, 15.471], [3.756, 8.474, 9.333], [8.5, 3.417, 5.219], [6.584, 8.789, 8.139], [3.573, 2.832, 13.39], [2.452, 6.313, 13.334], [1.533, 9.385, 7.158], [3.312, 3.668, 7.452], [7.314, 9.8, 9.188], [6.217, 9.632, 15.174], [0.505, 9.265, 9.551], [5.182, 1.82, 7.894], [0.195, 0.083, 13.635], [7.425, 2.441, 13.048], [4.296, 3.404, 12.065], [1.046, 8.33, 8.337], [0.284, 10.416, 12.01], [7.865, 9.293, 22.171], [4.367, 0.229, 23.698], [6.202, 3.7, 18.131], [0.955, 10.148, 18.173], [0.923, 9.031, 20.001], [4.442, 4.975, 18.284], [7.864, 6.528, 19.67], [4.397, 9.03, 20.066], [9.542, 2.352, 19.585], [9.613, 5.161, 21.889], [0.861, 4.042, 22.175], [2.615, -0.095, 21.886], [2.614, 5.153, 21.88], [0.712, 1.245, 19.548], [9.615, -0.09, 21.878], [3.995, 4.296, 16.45], [0.784, 4.983, 18.478], [6.115, 6.629, 23.271], [0.863, 0.227, 23.699], [4.464, 6.509, 19.764], [4.381, 10.246, 18.461], [0.86, 2.669, 23.649], [6.42, 4.14, 15.159], [7.888, 3.832, 20.035], [4.36, 2.671, 23.653], [7.887, 4.979, 18.337], [2.613, 2.627, 21.693], [7.982, 9.083, 19.922], [6.116, 2.321, 19.59], [7.862, 5.481, 23.705], [9.638, 6.127, 17.915], [2.166, 3.512, 18.005], [9.533, 3.628, 18.049], [0.781, 3.747, 20.083], [9.614, 7.884, 21.692], [6.114, 7.882, 21.688], [6.119, 7.644, 19.534], [9.615, 6.631, 23.277], [4.364, 5.48, 23.694], [5.821, 8.813, 17.903], [9.615, 2.634, 21.691], [7.826, 1.269, 20.037], [2.615, 6.626, 23.268], [2.614, 7.878, 21.684], [9.616, 1.377, 23.273], [6.116, -0.09, 21.881], [6.115, 1.375, 23.276], [2.548, 2.296, 19.569], [-0.162, 8.527, 17.779], [7.866, 0.228, 23.699], [0.864, 9.292, 22.17], [2.615, 1.376, 23.277], [9.68, 7.64, 19.462], [6.114, 6.209, 17.835], [7.864, 7.923, 23.644], [2.619, 7.497, 19.603], [4.364, 7.921, 23.642], [7.866, 2.669, 23.646], [4.364, 4.038, 22.174], [6.115, 5.157, 21.883], [7.865, 4.044, 22.176], [1.545, 7.319, 15.788], [6.093, 0.899, 17.924], [2.582, 5.986, 18.201], [0.866, 7.921, 23.643], [4.366, 9.292, 22.17], [4.265, 3.736, 19.912], [7.462, 0.027, 16.691], [0.866, 5.48, 23.7], [2.718, 0.832, 18.196], [6.109, 2.631, 21.695], [8.038, 8.645, 16.588], [8.035, 6.197, 15.627], [2.773, 8.745, 18.033], [4.434, 1.227, 19.882], [1.676, 9.998, 16.276], [2.511, 3.685, 16.445], [4.014, 8.418, 15.669], [1.561, 4.655, 15.428], [6.26, 7.577, 16.117], [2.467, 2.316, 15.751], [9.085, 0.434, 18.094], [5.389, 2.346, 11.462], [8.952, 3.844, 14.593], [2.404, 0.73, 15.51], [8.269, -0.026, 19.366], [1.381, 2.805, 13.932], [9.777, 7.766, 15.787], [4.748, 2.776, 15.224], [2.496, 8.565, 16.342]]}, "notes_on_the_results": {"known_limit": "Where our DFT code holds a lanthanide's 4f shell in the core, it uses pslibrary's PAW files with an added f projector. That projector was set by agreement with VASP, so a repeat in VASP isn't wholly independent. "}, "run_times": ["melt and quench of 2 cells with the learned potential PET-MAD, 64 runs (162 atoms): 2,083 to 5,245 s each on 4 vCPUs (AMD EPYC, Intel Xeon).", "r²SCAN relaxation in our DFT code, 128 runs (162 atoms): 116 to 1,040 s each on 16 vCPUs (AMD EPYC, Intel Xeon).", "HSE06 single point in our DFT code, 4 runs (162 atoms): 441 to 1,067 s each on 16 vCPUs (AMD EPYC, Intel Xeon)."]}